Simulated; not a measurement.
{"formula": "CaYPd6", "space_group": "P4/mmm", "property": "plasma frequency and Fermi velocity", "method": {"name": "r²SCAN", "program": "The DFT code and BoltzTraP2 26.3.1", "known_error": "In our tests on 28 metals, its plasma frequencies missed the measured ones by 13% in the median and were mostly too high, most of all in the magnets Fe and FeSn, at 1.7 and 2.6 times the measured."}, "notes": ["BoltzTraP2 interpolated the bands from 2352 irreducible k-points. The sums over the Fermi surface are at 300 K, without spin–orbit coupling. The plasma frequency is Drude's, unscreened. All electrons are taken to have one mean free path λ, which isn't calculated. Correlations that make electrons heavier are left out."], "values": {"plasma_frequency_eV": 4.31, "rms_fermi_velocity_1e5_m_per_s": 4.09, "resistivity_times_mean_free_path_1e-16_ohm_m2": 13.8, "lowest_plasma_frequency_eV": 4.3, "highest_plasma_frequency_eV": 4.32, "resistivity_times_mean_free_path_along_best_axis_1e-16_ohm_m2": 13.6, "resistivity_times_mean_free_path_along_worst_axis_1e-16_ohm_m2": 14.0}, "structure": {"cell": {"a": 4.102, "c": 8.161}, "sites": [["Ca", "1a", 0, 0, 0], ["Y", "1b", 0, 0, 0.5], ["Pd", "1c", 0.5, 0.5, 0], ["Pd", "1d", 0.5, 0.5, 0.5], ["Pd", "4i", 0, 0.5, 0.2524]], "relaxed_in": "r²SCAN", "starting_structure": "a calculated one, made by putting other elements into a structure from the Materials Project or the Crystallography Open Database and relaxing it with the learned potential PET-OMat"}, "ground_state": {"method": "r²SCAN", "program": "dft", "energy_above_hull_meV_per_atom": 27, "magnetic_order": "none"}, "notes_on_the_results": {"notes": ["The plasma frequency is 4.30 eV in the ab plane and 4.32 along c, with a root mean square of 4.31. On their own k-mesh, these sums have 0.73 states per eV and atom at the Fermi level.", "The resistivity times λ is 14.0 × 10⁻¹⁶ Ω m² in the ab plane and 13.6 along c, with a harmonic mean of 13.8."]}, "run_times": {"this_property": ["r²SCAN single point with band energies, 2 runs (8 atoms, 384 k-points): 14 s (bands at 65 k-points) and 16 s (bands at 160 k-points) on 4 vCPUs (AMD EPYC).", "r²SCAN single point with band energies, 8 runs (8 atoms, 384 k-points): from 7 s (bands at 354 k-points) to 21 s (bands at 1,176 k-points) on 16 vCPUs (AMD EPYC), summing to 1.9 min.", "BoltzTraP2, band interpolation and Boltzmann transport, 5 runs (8 atoms, 6 bands): from 8 s (160 irreducible k-points) to 47 s (2,352 irreducible k-points) on 4 vCPUs (AMD EPYC), summing to 86 s.", "Together these used 38 vCPU-minutes."]}}